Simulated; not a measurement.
{"formula": "ScNi2P2", "space_group": "I4/mmm", "property": "optical response and colour of a metal", "method": {"name": "r²SCAN", "program": "dft", "known_error": "In our tests on 21 metals, its reflectance near 633 nm missed the measured one by 4 percentage points in the median, but by 19 to 28 in copper, TiN and AuAl₂, and in an earlier test by 38 in VN."}, "notes": ["The spectrum is that of independent particles, without local fields or spin–orbit coupling. The free electrons' damping isn't calculated, but taken as 0.1 eV. The transitions between bands are smeared by 0.1 eV, and their lifetimes, which would smooth peaks and dips, are left out.", "A reflectance is a flat surface's at normal incidence, and the colour is that of its mirror reflection in daylight. They and ε are means over polarisations. The film is free-standing and has that mean ε, and the sunlight is AM1.5G. The sphere is far smaller than the wavelength, and a value for a range is a mean over photon energy.", "The lowest plasmon is taken as the first energy at which ε₁ rises through zero with an ε₂ under 2, or under 5 if that zero is sharp. The strongest peak of energy loss can lie far higher. Over 8 eV ε₁ often grazes zero, so the plasmon can be many eV wide, and another zero could have counted. Its energy hasn't been tested against measurement."], "structure": {"cell": {"a": 3.738, "c": 9.235}, "sites": [["Sc", "2a", 0, 0, 0], ["Ni", "4d", 0, 0.5, 0.25], ["P", "4e", 0, 0, 0.3807]], "relaxed_in": "r²SCAN", "starting_structure": "a calculated one from the Open Quantum Materials Database"}, "values": {"unscreened_plasma_energy_of_free_electrons_eV": 4.1, "least_unscreened_plasma_energy_over_polarisations_eV": 3.91, "polarisation_of_plasmon_and_onset": "along c", "lowest_plasmon_eV": 19.51, "interband_onset_eV": null, "reflectance_percent": {"450 nm": 47, "550 nm": 48, "633 nm": 49, "650 nm": 50}, "permittivity_at_633_nm": {"ε1": 2.6, "ε2": 17}, "interband_ε2": {"0.5 eV": 31, "0.75 eV": 40, "1 eV": 22, "1.25 eV": 29, "1.5 eV": 22, "2 eV": 17, "3 eV": 12, "5 eV": 7.7}, "colour_CIELAB": {"L*": 75, "a*": -1, "b*": 1, "C*": 2}, "sunlight_absorbed_by_an_opaque_piece_percent": 46, "daylight_through_a_10_nm_film_percent": 27, "width_of_hyperbolic_range_eV": 0.0, "absorption_of_a_small_sphere_in_water_um2_per_um3": {"400 to 700 nm": 16, "700 to 1350 nm": 5.7}, "mean_interband_ε2_from_800_to_2500_nm": 31}, "ground_state": {"method": "r²SCAN", "program": "dft", "energy_above_hull_meV_per_atom": 6, "magnetic_order": "none"}, "notes_on_the_results": {"notes": ["The free electrons' plasma energy is 4.10 eV (3.9 across c and 4.5 along c). The plasmon is given for light polarised along c, where the crystal conducts best. That polarisation's ε₁ first rises through zero at 0.47 eV, but with an ε₂ of 51 that is too damped to count as a plasmon. The lowest zero that is sharp, or has little loss, is the plasmon at 19.51 eV.", "Up to 8 eV, the mean ε₂ of the transitions between bands has local peaks of 52 at 0.6 eV and 10 at 6.2 eV. For light polarised along c, the ε₂ of the transitions between bands is already over 1 at 0.3 eV, the lowest energy that is looked at, so no onset is given. A clear window, in which it stays under 1 just above the plasmon, is looked for only where the plasmon lies under 5 eV.", "At 633 nm, by axis, ε is 4.1 + 19i across c and −0.48 + 12i along c. Depending on the polarisation, it reflects 50% across c and 46% along c, a contrast of 4 points.", "The absorption of a small sphere of it in water has no strong, clear peak between 0.5 and 5 eV, but rises to 47 μm² per μm³ by 5 eV. The sphere's plasmon needs ε₁ near −3.5 and a small ε₂.", "From 0.89 eV to 1.98 eV, ε₁ is negative for one polarisation and positive for another, and that is the widest of several such stretches. But to count as hyperbolic it has to be larger in size than ε₂ in both, and no such range is 0.05 eV wide. Within that stretch it comes nearest at 0.99 eV, where ε is 6.7 + 22i across c and −8.0 + 28i along c."]}, "run_times": {"this_property": ["r²SCAN single point with independent-particle optics (5 atoms, 864 k-points, 37 empty bands, k·p interpolation between the k-points): 3.1 min on 4 vCPUs (AMD EPYC)."]}}